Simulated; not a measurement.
{"formula": "Cu", "space_group": "Fm-3m", "property": "sound speeds, the Debye temperature, and rough estimates of the thermal conductivity", "method": {"name": "Christoffel's equation for sound, starting from the crystal as relaxed in RPBE", "program": "dft", "run_in": "RPBE", "by_quantity": ["Debye temperature, longitudinal speed of sound, transverse speed of sound: RPBE, from the elastic constants"], "in_general": "The elastic constants, from strained cells in the ground state's own method, give the speeds and the Debye temperature. Cahill's model gives the conductivity of a glass, and Slack's formula a rough one for the crystal, with no scattering calculated and the anharmonicity guessed from Poisson's ratio. In our test on 51 measured crystals, with r²SCAN's elastic constants, Slack's was typically off by a factor of 2.6, either way. The ground state's own program gives the stresses. Our own scripts fit the elastic constants to them, and apply the published formulas."}, "values": {"longitudinal_sound_speed_of_a_polycrystal_in_km/s": 4.69, "shear_sound_speed_of_a_polycrystal_in_km/s": 2.35, "Debye_mean_of_the_sound_speeds_in_km/s": 2.59, "highest_sound_speed_in_any_direction_in_km/s": 5.1, "lowest_sound_speed_in_any_direction_in_km/s": 1.7, "acoustic_impedance_of_a_polycrystal_in_MRayl": 40.0, "Debye_temperature_from_the_elastic_constants_in_K": 333, "least_lattice_thermal_conductivity_at_300_K_by_Cahill's_model_in_W/(m_K)": 0.88, "lattice_thermal_conductivity_at_300_K_by_Slack's_formula_in_W/(m_K)": null}, "structure": {"cell": {"a": 3.672}, "sites": [["Cu", "4a", 0, 0, 0]], "relaxed_in": "RPBE", "starting_structure": "a measured one from the Crystallography Open Database"}, "notes_on_the_results": {"notes": ["Sound, from the elastic constants by the DFT code's RPBE: in a polycrystal 4.69 km/s lengthwise and 2.35 in shear, from a bulk modulus of 125 GPa, a shear modulus of 47.1 GPa and a density of 8.52 g/cm³. Its acoustic impedance is 40.0 MRayl.", "The three waves' speeds in km/s are 4.30, 2.92 and 2.92 along a. Over all directions they range from 1.70 to 5.10.", "Debye temperature: 333 K, from a mean speed of 2.59 km/s, which is over the single crystal's directions and weights the slowest waves most.", "Cahill's model gives 0.88 W/(m K) at 300 K for the conductivity that its lattice would have as a glass, which is roughly the least that it could have.", "In RPBE it is a metal, whose electrons carry and scatter heat, so Slack's estimate is left out."]}, "run_times": {"this_calculation": ["RPBE relaxation in a fixed cell for the elastic constants, 2 runs (1 atom, 31×31×31 k-mesh, 1 step): 7 to 9 s each on 4 vCPUs (AMD EPYC)."]}}